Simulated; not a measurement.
{"formula": "Ba4BiAsBr2", "space_group": "P2/m", "property": "refractive index and optical absorption", "method": {"name": "r²SCAN with spin–orbit coupling, by independent particles, with the shift that would give HSE06's gap without the coupling, and without excitons, local fields or phonons", "program": "dft", "known_error": "In our tests it missed 15 measured gaps of compounds of Tl, Pb or Bi by 0.4 eV on average, mostly too low, and eight refractive indices were 4% too high."}, "notes": ["Each transition is smeared by 0.1 eV, which limits how well an onset is placed.", "The remaining notes are on the crystal's structure and ground state.", "The ground state's two gaps alone don't show whether spin–orbit coupling has inverted the bands.", "Without spin–orbit coupling, the gap in r²SCAN+rVV10 of a compound of Pb, Bi or Po can be far wider than the real one, as it is in PbTe and Bi₂Te₃.", "With spin–orbit coupling a gap in r²SCAN+rVV10 is usually too narrow, unless the bands are inverted, so it needn't be nearer the real one than the gap without."], "values": {"refractive_index_at_long_wavelengths": 2.55, "electronic_permittivity": 6.49, "refractive_index_at_589_nm": 2.72, "refractive_index_at_589_nm_by_polarisation": {"along b": 2.61, "along c": 2.73, "perpendicular to the bc plane": 2.84}, "birefringence_at_long_wavelengths": 0.062, "birefringence_at_589_nm": 0.229, "abbe_number": null, "onset_of_direct_absorption_at_1_per_μm_eV": 1.13, "onset_above_band_gap_eV": 0.17, "onset_of_direct_absorption_at_10_per_μm_eV": 1.95, "direct_absorption_at_589_nm_per_μm": 13, "efficiency_of_an_ideal_solar_cell_0.5_μm_thick_by_direct_absorption_percent": 27.4}, "structure": {"cell": {"a": 8.231, "b": 4.901, "c": 8.514, "beta": 110.2}, "sites": [["Ba", "2m", 0.2268, 0, 0.7321], ["Ba", "2n", 0.2318, 0.5, 0.2563], ["Bi", "1a", 0, 0, 0], ["As", "1f", 0, 0.5, 0.5], ["Br", "1e", 0.5, 0.5, 0], ["Br", "1g", 0.5, 0, 0.5]], "relaxed_in": "r²SCAN+rVV10", "starting_structure": "a calculated one from the Alexandria database"}, "ground_state": {"method": "r²SCAN+rVV10", "program": "dft", "energy_above_hull_meV_per_atom": 38, "magnetic_order": "none"}, "notes_on_the_results": {"notes": ["Every transition is moved up by 0.29 eV, which without the coupling would make the least direct gap 1.26 eV, as in HSE06. The coupling narrows r²SCAN's least direct gap by 0.29 eV, to 0.68 eV, which the shift makes 0.96 eV. It narrows r²SCAN's band gap by 0.29 eV, and the same change turns the 1.26 eV in HSE06 into 0.96 eV.", "Some polarisation reaches 1 per μm at 1.00 eV, and at 1.28 eV all of them do, a spread of 0.27 eV. The first polarisation lies along b and the last at 23° from a, 90° apart.", "Up to 8 eV, the mean ε₂, smoothed by 0.1 eV, has a peak of 5.7 at 5.4 eV.", "Light of 589 nm lies above the direct gap, so the index there is the real part of a complex one, which we haven't tested and which can change fast with the wavelength. The mean index doesn't rise from 656 nm to 486, where it is 2.81 and 2.66, so it has no Abbe number.", "Sunlight (AM1.5G) offers 50.2 mA/cm² above the band gap of 0.96 eV, of which a film 500 nm thick on a mirror, with no reflection at its front, absorbs 44.2. With only the radiative loss of a perfect absorber with that gap, a film's efficiency would be 27.4%.", "Without the coupling, by the same functional and shift, absorption would reach 1 per μm at 1.42 eV, which is 0.16 eV above its band gap of 1.26 eV; the spread between polarisations would be 0.36 eV; at 589 nm the absorption would be 11 per μm and the index 2.82; a film's efficiency would be 29.2%."]}, "run_times": {"this_property": ["r²SCAN single point, 2 runs (8 atoms): 12 s (32 k-points) and 18 s (120 k-points) on 4 vCPUs (Intel Xeon).", "r²SCAN single point with band energies (8 atoms, 80 k-points, bands at 146 k-points): 10 s on 16 vCPUs (Intel Xeon).", "r²SCAN single point with band energies (8 atoms, 80 k-points, bands at 11 k-points): 20 s on 4 vCPUs (Intel Xeon).", "HSE06 single point with band energies (8 atoms, 54 k-points, bands at 8 k-points): 37 s on 16 vCPUs (Intel Xeon).", "r²SCAN+SOC single point with band energies (8 atoms, 54 k-points, with a search for the band edges over many further k-points): 14 s on 16 vCPUs (Intel Xeon).", "r²SCAN+SOC ground state and band symmetries (8 atoms, 96 k-points): 74 s on 16 vCPUs (Intel Xeon).", "r²SCAN+SOC single point with independent-particle optics (8 atoms, 128 k-points, 1,024-point k-mesh for the optics, 234 bands): 8.2 min on 16 vCPUs (Intel Xeon).", "r²SCAN single point with independent-particle optics (8 atoms, 128 k-points, 1,024-point k-mesh for the optics, 117 bands): 45 s on 16 vCPUs (Intel Xeon).", "r²SCAN single point with independent-particle optics (8 atoms, 96 k-points, 117 bands, k·p interpolation between the k-points): 1.8 min on 4 vCPUs (Intel Xeon).", "Together these used 3.1 vCPU-hours."]}}